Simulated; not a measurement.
{"formula": "BaAg2SnSe2S2", "space_group": "C2", "property": "spontaneous polarisation and its reversal", "method": {"name": "r²SCAN+rVV10, with a search for a non-polar structure from which the Berry phase could be followed, at 0 K", "program": "The DFT code, with our own scripts for that search", "known_error": "The error of these figures isn't known, since our tests against measurement counted no such run."}, "notes": ["Of four far references that were found, DFT was given only the two that a learned potential, PET-OMat, chose after relaxing each itself. No value here is the potential's.", "References were sought only in the crystal's primitive cell. An antipolar order that needs a larger cell wasn't tried, and could lie far lower, even below the crystal.", "The search can miss a real ferroelectric, as in our tests it did NaNO₂, which reverses by turning its groups.", "The values leave out spin–orbit coupling.", "The remaining notes are on the crystal's structure and ground state.", "r²SCAN+rVV10 puts Cu's and Ag's filled d levels too high, so such a compound's gap is typically 0.6 to 1.1 eV too narrow, and can close."], "caution": "Some of these results are doubtful; see the notes after them.", "structure": {"cell": {"a": 10.749, "b": 7.295, "c": 7, "beta": 130.13}, "sites": [["Ag", "4c", 0.183, 0, 0.1677], ["Ba", "2a", 0, 0.4966, 0], ["Sn", "2b", 0, 0.0166, 0.5], ["Se", "4c", 0.1719, 0.8072, 0.465], ["S", "4c", 0.1713, 0.2009, 0.8723]], "relaxed_in": "r²SCAN+rVV10", "starting_structure": "a calculated one from the Open Quantum Materials Database"}, "values": {"spontaneous_polarisation_μC_per_cm2": null, "switching_barrier_upper_bound_meV_per_atom": null, "polar_well_depth_upper_bound_meV_per_atom": null, "ideal_switching_field_upper_bound_MV_per_cm": null}, "ground_state": {"method": "r²SCAN+rVV10", "program": "dft", "energy_above_hull_meV_per_atom": 4, "magnetic_order": "none"}, "notes_on_the_results": {"notes": ["This run failed a check, so its figures are only in these notes, as calculated, and aren't given as values. The non-polar structure that was found is so distant that, without a firm path to it, it says little of the polar well.", "No polarisation or barrier is given. The reference is a non-polar structure halfway to the reversed crystal, but it has no gap, or one under 0.15 eV, in r²SCAN+rVV10 (whose gaps are usually too narrow). Each atom is taken straight to a nearby place of its kind in the reversed copy, so routes on which a group turns far, and most on which layers slide, aren't tried.", "Relaxed with its symmetry held, the reference has space group P-4m2, and came out 245 meV per atom above the crystal.", "With its own axes and origin, it has a = 5.03 Å and c = 7.91 Å, with Ag at 2e (0, 0, 0.2516), Ba at 1b (0.5, 0.5, 0), Sn at 1c (0.5, 0.5, 0.5), Se at 2g (0, 0.5, 0.3078) and S at 2g (0, 0.5, 0.7655).", "Another reference, in space group C2/m, lies 262 meV per atom above the crystal. It gives no polarisation, since it has no gap, or one under 0.15 eV, in r²SCAN+rVV10 (whose gaps are usually too narrow).", "The search found only far references, which take a large shear, or a shift of over 1.2 Å for some atom or 0.56 Å as a root mean square. A real crystal may well not switch by so long a route."]}, "run_times": {"this_property": ["The learned potential PET-OMat, screening of polarisation-switching paths (8 atoms, 4 paths): 17 s on 4 vCPUs (AMD EPYC).", "r²SCAN+rVV10 relaxation, 4 runs (8 atoms): from 15 s (100 k-points, 9 steps) to 44 s (192 k-points, 9 steps) on 16 vCPUs (Intel Xeon), summing to 1.7 min.", "r²SCAN+rVV10 single point (8 atoms, 448 k-points): 24 s on 16 vCPUs (Intel Xeon).", "r²SCAN+rVV10 single point (8 atoms, 490 k-points): 15 s on 4 vCPUs (AMD EPYC).", "Together these used 36 vCPU-minutes."]}}